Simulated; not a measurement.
{"formula": "Rh4ZnGa3", "space_group": "R-3m", "property": "orbital make-up of the electronic states", "method": {"name": "r²SCAN, with Löwdin's projections of the states", "program": "our DFT code", "known_error": "In our tests on 61 crystals, our DFT code and VASP agreed within 0.05 eV on a centre and 1 point on a share nine times in ten, but another choice of orbitals often changes a share by 10 to 60% of itself, and typically moves a centre by 0.1 eV, or by 0.3 for an early metal's d and 0.7 for a metal's p."}, "notes": ["Our DFT code projects the states on free atoms' orbitals, made orthogonal by Löwdin's method, and our own script averages over energy, so counts and shares are approximate.", "A shell's centre is the mean energy of the middle 80% of its filled states, over all its element's atoms, and its marks are the means around their 10% and 90% points. Its count includes its share of the bonds, so a formally empty shell has one too.", "In our tests against measurement (in arXiv:1505.05245 and arXiv:2007.11150), r²SCAN put the d states of Zn and Cd 1.6 to 3.2 eV too high.", "Energies are from the Fermi level, and states are counted down to −12 eV, or −17 for Zn 3d, Ga 4s and Ga 4p. A shell may have gaps between its marks, so its centre is a mean and needn't be a level. Weight in a distant band can pull a mark far out, and the centre too.", "Densities of states are of both spins, and are converged to about 5%, except beside narrow peaks and in dips. Those at the Fermi level are averaged over about 0.1 eV, so beside a steep edge they take in its tail.", "The rest of the states lies in shells that aren't named, such as most elements' outer s, or in no orbital, as between the atoms. Most metals' empty p shells aren't projected on, so their neighbours' counts and shares take in part of that weight."], "caution": "The crystal's structure or ground state is in some doubt; see the notes after the results.", "values": {"filled_shells": {"Rh 4d": {"electrons_per_atom": 8.5, "centre_eV": -2.83, "lower_mark_eV": -5.4, "upper_mark_eV": -1.3}, "Zn 3d": {"electrons_per_atom": 10.0, "centre_eV": -7.44, "lower_mark_eV": -7.8, "upper_mark_eV": -6.5}, "Ga 4s": {"electrons_per_atom": 1.0, "centre_eV": -7.91, "lower_mark_eV": -9.9, "upper_mark_eV": -4.5}, "Ga 4p": {"electrons_per_atom": 2.1, "centre_eV": -4.51, "lower_mark_eV": -8.2, "upper_mark_eV": -1.6}}, "states_at_the_fermi_level_per_eV_per_atom": 0.17, "mean_states_per_eV_per_atom_in_ranges_from_the_fermi_level": {"−1.5 to 0 eV": 0.51, "−0.3 to 0 eV": 0.21, "0 to 0.3 eV": 0.15, "0 to 1.5 eV": 0.38}, "shares_at_the_fermi_level_percent": {"Rh 4d": 70, "Ga 4p": 18, "Ga 4s": 3, "Zn 3d": 1, "the rest": 8}, "states_at_the_fermi_level_per_eV_per_atom_of_its_element": {"Rh 4d": 0.24, "Zn 3d": 0.008, "Ga 4s": 0.013, "Ga 4p": 0.083}}, "structure": {"cell": {"a": 4.233, "c": 20.754}, "sites": [["Rh", "6c", 0, 0, 0.1268], ["Rh", "6c", 0, 0, 0.3769], ["Zn", "3a", 0, 0, 0], ["Ga", "3b", 0, 0, 0.5], ["Ga", "6c", 0, 0, 0.2525]], "relaxed_in": "r²SCAN", "starting_structure": "a guess, made by putting other elements into another crystal's structure, and relaxing or resizing it with learned potentials"}, "ground_state": {"method": "r²SCAN", "program": "our DFT code", "energy_above_hull_meV_per_atom": 0, "magnetic_order": "none"}, "notes_on_the_results": {"notes": ["Within 1.5 eV of the Fermi level the density of states, per eV and atom and averaged over about 0.1 eV, is highest (1.37) at the lower end of that range. Within 1.5 eV of the Fermi level it is lowest (0.15) at +0.10 eV.", "The remaining notes are on the crystal's structure and ground state.", "Learned potentials relaxed some other structures of this formula and put them higher, and DFT didn't calculate them, so one may still be lower."]}, "run_times": {"this_property": ["Our DFT code, r²SCAN single point with density of states (8 atoms, 10×10×10 k-mesh, 18×18×18 k-mesh for the density of states): 15 s on 16 vCPUs (AMD EPYC)."]}}